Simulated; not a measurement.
{"formula": "CsLuSe2", "space_group": "R-3m", "property": "effective masses", "method": {"name": "r²SCAN+rVV10 without spin–orbit coupling or phonons, as the bare bands' conductivity masses, averaged over each edge's carriers at 300 K", "program": "The DFT code and BoltzTraP2 26.3.1", "known_error": "In our tests against HSE06 with spin–orbit coupling, r²SCAN's mean masses were 8% off for the electrons of 12 semiconductors and 13% off for the holes of nine, which were mostly too light."}, "notes": ["A carrier's mass is the harmonic mean over directions.", "The distance to the next band is the least at one k-point, among the states within 0.1 eV of the edge.", "Spin–orbit coupling splits a degenerate valence top, and can make the holes' density-of-states mass lighter.", "Coordinates of k are in the reciprocal axes of the conventional cell.", "The remaining notes are on the crystal's structure and ground state.", "The gap in r²SCAN+rVV10 is typically 20 to 30% too narrow, by our tests."], "structure": {"cell": {"a": 4.127, "c": 24.884}, "sites": [["Cs", "3a", 0, 0, 0], ["Lu", "3b", 0, 0, 0.5], ["Se", "6c", 0, 0, 0.2279]], "relaxed_in": "r²SCAN+rVV10", "starting_structure": "a calculated one from the Alexandria database"}, "values": {"electron_mass_mₑ": 0.44, "electron_masses_by_direction_mₑ": {"in the ab plane": 0.4, "along c": 0.53}, "electron_density_of_states_mass_mₑ": 1.1, "effective_density_of_conduction_states_at_300_K_per_cm3": 2.9e+19, "conduction_bottom_at": "zone-boundary point k = (0, 0.5, 1)", "distance_to_the_next_conduction_band_eV": 1.75, "hole_mass_mₑ": 0.68, "hole_masses_by_direction_mₑ": {"in the ab plane": 0.48, "along c": 4.1}, "hole_density_of_states_mass_mₑ": 1.4, "effective_density_of_valence_states_at_300_K_per_cm3": 4.4e+19, "valence_top_at": "Γ", "distance_to_the_next_valence_band_eV": 0.0}, "ground_state": {"method": "r²SCAN+rVV10", "program": "dft", "energy_above_hull_meV_per_atom": 0, "magnetic_order": "none"}, "notes_on_the_results": {"notes": ["Two bands meet at the valence top, to within 5 meV."]}, "run_times": {"this_property": ["r²SCAN+rVV10 single point with band energies, 6 runs (4 atoms, 100 k-points): from 6 s (bands at 50 k-points) to 17 s (bands at 320 k-points) on 4 vCPUs (AMD EPYC), summing to 78 s.", "BoltzTraP2, band interpolation and Boltzmann transport (4 atoms, 4 bands, 737 irreducible k-points): 29 s on 4 vCPUs (AMD EPYC).", "Together these used 7.1 vCPU-minutes."]}}